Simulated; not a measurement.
{"material": "amorphous SiO₂/largely crystalline HfO₂ with an oxide layer of 75% B and 25% In", "family": "dipole layers between amorphous silica and largely crystalline hafnia", "design": {"dopant": "B", "codopant": "In", "share": 25}, "added_cations_1e14_per_cm2": {"B": 5.44, "In": 1.81}, "method": "Learned potentials made this structure. NEP89 quenched the two films, and PET-MAD relaxed them, and then, with every mass set to 25 u, melted the middle of the stack at 5000 K, held it at 3200 K for 4.5 ps, cooled it to 1400 K in 9 ps and then to 100 K, and relaxed it. r²SCAN at 500 eV (PAW, Γ point, dipole correction) then relaxed it for up to 12 steps, towards 0.12 eV/Å. Atoms tagged 0 stayed where the potentials put them, and those tagged 2 moved as one body. The undoped stacks' and crystalline oxides' values were calculated beforehand in the DFT code, with the same PAW files. A threshold shift is the vacuum step of a blank, which is the same stack with a layer of HfO₂, less this stack's.", "check_against_measurements": "This method missed its check: for six elements, differences between mean shifts were 0.32 V off, where 0.25 was allowed and predicting no change gives 0.44. That supports a large change's direction, and not its size. The other quantities are unchecked. No measured shift was compared for B. No measured shift was compared for In.", "limits": "There is no silicon channel, gate metal or fixed charge, and the layer was put at the interface by hand. The potentials have no explicit long-range electrostatics. PET-MAD's energies favour large dipoles more than r²SCAN's do, so it probably exaggerates differences between layers. The slab's free faces can set its gap. The melt's height is fixed by an assumed volume for each oxide, which the added thickness mostly repeats.", "note": "This is one small glass. Its step scatters from glass to glass by 0.6 to 1.2 V, depending on the layer, so only the mean of many is a prediction. A state's shares are as the DFT code divides it among the atoms, and another division would give other shares.", "zero_of_the_shifts": "The blank only adds HfO₂ to HfO₂, which should shift nothing, yet its vacuum step lies 0.26 ± 0.05 V from that of the stack with no layer, for an unknown cause. So the zero of these shifts is unsure by about that much, and those from the blank were mostly more negative than the measured ones. This layer's mean shift is negative from the blank and positive from the stack with no layer, so the calculation doesn't show which way it moves a threshold.", "threshold_shift_of_all_cells_V": {"mean": -0.153, "standard_error": 0.076, "cells": 126, "mean_from_the_stack_with_no_layer": 0.111}, "r2SCAN": {"vacuum_step_hafnia_less_silica_eV": -1.142, "slab_gap_eV": 1.729, "highest_filled_state_shares": {"O": 0.94, "Si": 0.04, "Hf": 0.0, "B": 0.02, "In": 0.0}, "lowest_empty_state_shares": {"O": 0.49, "Si": 0.03, "Hf": 0.01, "B": 0.03, "In": 0.44}, "threshold_shift_V": -0.135, "largest_force_left_eV_per_angstrom": 1.521, "dopants": {"B": {"effective_coordination_number": 2.89, "oxygen_bond_angstrom": 1.367, "share_of_its_oxygens_on_Si": 0.38, "share_of_its_oxygens_on_Hf": 0.5}, "In": {"effective_coordination_number": 4.29, "oxygen_bond_angstrom": 2.141, "share_of_its_oxygens_on_Si": 0.4, "share_of_its_oxygens_on_Hf": 0.5}}, "Si_O_Si_bridges": 45, "oxygens_on_one_Si": 7, "O_O_bonds": 0}, "structure_from_the_learned_potentials": {"cell_angstrom": [10.5, 10.5, 29.0], "elements": "O O O O O O Si O Si Si Si O O O O O Si Si Si O O O O O O Si Si Si O O O Si O O O O Si O O O O Si O O O O Si Si O O Si Si O O Si O O O O O Si Si Si Si O O O Si O O O Si O O Hf O O Hf Hf Hf O O O Hf O O O O Hf O O O Hf O O Hf O O O O Hf O Hf O O Hf O O O O O O Hf Hf Hf O Hf Hf O O O Hf Hf O Hf O O O Hf O Hf O O O O O O O O Hf Hf O O Hf O B B O B O O O O O O In B B O O O O In B", "tags": "01000110010010111010110110011101111010000110111101110000110000011010101022221112112112212212212122211122122221112211111112221112121121212122221111111111111111111111", "positions_angstrom": [[2.609, 7.785, 8.383], [8.689, 3.429, 15.008], [5.663, 5.964, 8.6], [4.306, 8.141, 6.435], [8.296, 1.01, 6.271], [9.557, 10.124, 10.703], [8.815, 3.19, 11.57], [8.242, 5.737, 7.595], [5.286, 4.387, 8.534], [9.139, 6.775, 13.258], [10.488, 8.053, 6.549], [6.395, 3.799, 7.524], [4.236, 4.822, 11.636], [2.153, 3.563, 5.815], [5.648, 3.675, 9.905], [1.309, 9.761, 9.53], [2.735, 4.294, 11.508], [8.825, 5.439, 6.108], [1.286, 8.16, 9.238], [3.838, 4.085, 7.872], [4.511, 1.141, 10.194], [1.937, 5.482, 12.411], [0.274, 1.742, 6.105], [7.424, 3.833, 11.978], [6.81, 10.209, 10.303], [6.728, 1.001, 6.602], [0.624, 3.317, 6.349], [3.885, 9.29, 13.176], [7.798, 6.923, 9.845], [9.727, 3.837, 10.347], [6.477, 1.127, 8.229], [5.63, 0.325, 9.363], [9.02, 5.688, 14.441], [8.37, 1.746, 11.009], [5.336, 2.624, 12.225], [6.797, 8.0, 7.619], [0.598, 3.402, 9.548], [1.538, 8.068, 6.031], [9.853, 0.628, 8.299], [2.889, 5.972, 6.36], [6.051, 10.086, 6.178], [1.571, 7.106, 12.222], [0.781, 1.815, 9.957], [4.785, 4.361, 5.455], [3.763, 0.262, 12.464], [1.858, 4.259, 10.124], [4.122, 1.679, 11.722], [0.125, 0.352, 9.684], [9.567, 6.902, 5.811], [8.725, 6.196, 11.822], [8.087, 0.19, 11.177], [6.92, 9.088, 13.494], [9.976, 4.324, 5.779], [4.895, 9.647, 8.499], [7.15, 6.618, 8.412], [6.222, 2.207, 5.618], [0.199, 7.304, 13.116], [1.244, 7.36, 10.639], [7.487, 4.775, 5.346], [0.604, 3.731, 7.903], [3.409, 4.463, 6.338], [5.507, 8.925, 7.181], [6.265, 3.812, 5.904], [5.814, 4.148, 11.483], [2.77, 8.159, 12.653], [0.049, 7.833, 8.2], [9.805, 3.05, 12.884], [2.859, 7.511, 6.799], [8.035, 7.924, 13.567], [9.984, 9.557, 6.2], [7.682, 10.274, 12.688], [9.77, 0.587, 6.692], [8.938, 3.595, 21.64], [1.946, 8.846, 21.647], [7.189, 10.26, 22.126], [3.689, 1.2, 23.654], [0.169, 4.678, 20.036], [3.652, 0.86, 18.351], [1.795, 3.207, 19.572], [5.44, 2.347, 23.228], [3.609, 7.54, 19.815], [7.624, 5.069, 16.317], [3.694, 8.891, 23.606], [0.068, 2.091, 16.928], [7.997, 10.039, 16.883], [1.942, 6.124, 21.838], [7.192, 6.451, 23.65], [0.138, 2.136, 19.73], [7.19, 5.01, 22.124], [1.941, 3.596, 21.643], [7.079, 7.566, 19.528], [5.444, 3.593, 21.642], [3.69, 10.259, 22.129], [7.093, 10.065, 19.904], [8.94, 8.844, 21.644], [6.992, 6.193, 17.842], [0.192, 6.45, 23.652], [5.439, 0.873, 21.84], [7.191, 1.201, 23.65], [5.372, 2.012, 17.964], [0.292, 5.77, 18.233], [8.726, 1.808, 17.91], [8.94, 2.348, 23.225], [3.692, 3.642, 23.6], [1.909, 7.204, 17.829], [1.943, 7.595, 23.23], [1.941, 0.874, 21.839], [0.19, 1.202, 23.652], [3.693, 6.449, 23.65], [1.936, 1.925, 17.757], [6.368, 5.799, 11.367], [3.846, 4.81, 20.088], [0.191, 10.261, 22.128], [3.691, 5.01, 22.124], [9.148, 8.205, 19.599], [9.995, 3.928, 17.731], [5.493, 3.482, 19.5], [3.675, 5.979, 18.488], [7.229, 4.736, 19.782], [2.797, 2.679, 11.886], [5.315, 4.863, 17.993], [5.442, 7.596, 23.226], [1.941, 2.347, 23.228], [0.19, 8.892, 23.603], [5.399, 8.661, 19.508], [2.635, 9.671, 17.729], [5.32, 9.995, 17.879], [8.941, 0.871, 21.838], [1.858, 8.744, 19.452], [5.439, 8.844, 21.641], [7.007, 0.849, 18.347], [7.149, 2.237, 19.822], [5.442, 6.122, 21.835], [2.13, 4.657, 18.18], [7.188, 8.893, 23.6], [3.614, 2.29, 19.781], [7.191, 3.644, 23.602], [7.3, 7.77, 16.539], [0.188, 3.643, 23.599], [0.191, 5.011, 22.125], [8.942, 7.596, 23.229], [8.942, 6.123, 21.838], [0.217, 9.789, 20.067], [8.994, 3.245, 19.487], [9.811, 8.904, 17.845], [8.408, 4.763, 15.272], [1.925, 6.732, 16.477], [6.656, 9.52, 15.048], [7.584, 6.275, 11.047], [5.436, 8.752, 12.903], [3.676, 9.57, 14.74], [0.387, 2.696, 15.01], [8.948, 6.453, 18.394], [3.152, 6.758, 15.909], [10.245, 0.206, 16.366], [4.06, 8.658, 16.443], [9.44, 9.879, 17.023], [9.792, 3.064, 14.249], [5.109, 7.379, 17.807], [3.658, 10.119, 20.008], [0.843, 6.023, 16.137], [0.407, 7.253, 19.789], [2.401, 4.348, 14.91], [7.3, 9.02, 16.155]]}, "structure_after_r2SCAN": {"cell_angstrom": [10.5, 10.5, 29.0], "elements": "O O O O O O Si O Si Si Si O O O O O Si Si Si O O O O O O Si Si Si O O O Si O O O O Si O O O O Si O O O O Si Si O O Si Si O O Si O O O O O Si Si Si Si O O O Si O O O Si O O Hf O O Hf Hf Hf O O O Hf O O O O Hf O O O Hf O O Hf O O O O Hf O Hf O O Hf O O O O O O Hf Hf Hf O Hf Hf O O O Hf Hf O Hf O O O Hf O Hf O O O O O O O O Hf Hf O O Hf O B B O B O O O O O O In B B O O O O In B", "tags": "01000110010010111010110110011101111010000110111101110000110000011010101022221112112112212212212122211122122221112211111112221112121121212122221111111111111111111111", "positions_angstrom": [[2.609, 7.785, 8.383], [8.665, 3.544, 14.797], [5.663, 5.964, 8.6], [4.306, 8.141, 6.435], [8.296, 1.01, 6.271], [9.593, 10.19, 10.723], [8.827, 3.172, 11.487], [8.242, 5.737, 7.595], [5.286, 4.387, 8.534], [9.189, 6.921, 13.184], [10.488, 8.053, 6.549], [6.395, 3.799, 7.524], [4.232, 4.874, 11.625], [2.153, 3.563, 5.815], [5.665, 3.704, 9.922], [1.335, 9.794, 9.526], [2.762, 4.28, 11.451], [8.825, 5.439, 6.108], [1.284, 8.21, 9.172], [3.838, 4.085, 7.872], [4.574, 1.219, 10.145], [1.961, 5.557, 12.409], [0.274, 1.742, 6.105], [7.452, 3.832, 11.966], [6.81, 10.184, 10.3], [6.728, 1.001, 6.602], [0.624, 3.317, 6.349], [3.937, 9.339, 13.048], [7.77, 6.944, 9.862], [9.716, 3.87, 10.305], [6.477, 1.127, 8.229], [5.649, 0.31, 9.335], [9.393, 5.738, 14.334], [8.296, 1.78, 10.904], [5.329, 2.689, 12.247], [6.797, 8.0, 7.619], [0.589, 3.424, 9.512], [1.538, 8.068, 6.031], [9.853, 0.628, 8.299], [2.889, 5.972, 6.36], [6.051, 10.086, 6.178], [1.639, 7.231, 12.076], [0.796, 1.854, 9.956], [4.785, 4.361, 5.455], [3.81, 0.298, 12.354], [1.829, 4.307, 10.143], [4.164, 1.711, 11.65], [0.148, 0.385, 9.659], [9.567, 6.902, 5.811], [8.766, 6.259, 11.808], [8.094, 0.208, 11.118], [6.931, 9.17, 13.434], [9.976, 4.324, 5.779], [4.895, 9.647, 8.499], [7.15, 6.618, 8.412], [6.222, 2.207, 5.618], [0.312, 7.331, 13.092], [1.194, 7.366, 10.566], [7.487, 4.775, 5.346], [0.604, 3.731, 7.903], [3.409, 4.463, 6.338], [5.507, 8.925, 7.181], [6.265, 3.812, 5.904], [5.824, 4.16, 11.477], [2.85, 8.206, 12.465], [0.049, 7.833, 8.2], [9.853, 2.99, 12.789], [2.859, 7.511, 6.799], [8.044, 7.969, 13.576], [9.984, 9.557, 6.2], [7.748, 10.327, 12.66], [9.77, 0.587, 6.692], [9.276, 3.83, 21.47], [2.283, 9.081, 21.477], [7.526, 10.495, 21.955], [4.026, 1.435, 23.484], [0.493, 4.909, 19.859], [4.01, 1.127, 18.17], [2.278, 3.538, 19.392], [5.778, 2.582, 23.058], [3.922, 7.74, 19.646], [7.685, 5.377, 16.017], [4.031, 9.126, 23.435], [0.425, 2.465, 17.104], [8.2, 10.49, 16.456], [2.279, 6.359, 21.667], [7.529, 6.686, 23.479], [0.542, 2.48, 19.102], [7.528, 5.245, 21.954], [2.278, 3.831, 21.473], [7.269, 7.747, 19.396], [5.781, 3.828, 21.471], [4.027, 10.494, 21.959], [7.554, 10.236, 19.678], [9.278, 9.079, 21.473], [7.247, 6.509, 17.642], [0.529, 6.686, 23.482], [5.776, 1.108, 21.67], [7.528, 1.436, 23.48], [5.723, 2.284, 17.806], [0.512, 6.097, 18.21], [8.978, 2.112, 17.81], [9.277, 2.583, 23.055], [4.029, 3.877, 23.429], [2.219, 7.499, 17.678], [2.28, 7.83, 23.059], [2.278, 1.109, 21.669], [0.527, 1.437, 23.482], [4.03, 6.684, 23.48], [2.448, 2.295, 17.529], [6.417, 5.796, 11.466], [4.049, 4.991, 19.88], [0.528, 10.496, 21.958], [4.028, 5.245, 21.953], [9.302, 8.593, 19.387], [10.06, 4.36, 17.511], [5.787, 3.69, 19.351], [3.953, 6.228, 18.313], [7.614, 4.948, 19.574], [2.825, 2.694, 11.844], [5.626, 5.159, 17.923], [5.779, 7.831, 23.055], [2.278, 2.582, 23.057], [0.527, 9.127, 23.433], [5.641, 8.903, 19.36], [2.964, 9.935, 17.576], [5.665, 10.242, 17.722], [9.278, 1.106, 21.667], [2.164, 9.037, 19.326], [5.776, 9.08, 21.47], [7.328, 1.101, 18.184], [7.427, 2.448, 19.724], [5.779, 6.357, 21.665], [2.359, 4.966, 17.931], [7.525, 9.128, 23.43], [3.998, 2.494, 19.655], [7.528, 3.879, 23.431], [7.624, 8.164, 16.52], [0.525, 3.878, 23.428], [0.528, 5.246, 21.955], [9.279, 7.831, 23.058], [9.279, 6.358, 21.668], [0.58, 10.15, 19.862], [9.184, 3.577, 19.344], [9.901, 9.413, 17.655], [8.489, 4.876, 15.115], [2.18, 7.068, 16.364], [6.637, 9.621, 14.968], [7.598, 6.311, 11.044], [5.486, 8.795, 12.811], [3.621, 9.64, 14.574], [0.551, 3.402, 14.91], [9.184, 6.83, 18.211], [3.24, 6.947, 15.58], [10.474, 0.746, 16.219], [4.344, 8.926, 16.26], [9.618, 10.355, 16.764], [9.831, 3.224, 14.124], [5.33, 7.636, 17.556], [4.004, 10.341, 19.835], [0.91, 6.562, 16.09], [0.62, 7.623, 19.615], [1.135, 5.37, 14.397], [7.487, 9.358, 16.018]]}, "run_times": ["melt and quench of 2 cells with the learned potential PET-MAD, 64 runs (164 atoms): 2,029 to 5,369 s each on 4 vCPUs (AMD EPYC, Intel Xeon).", "r²SCAN relaxation, 127 runs (164 atoms): 110 to 740 s each on 16 vCPUs (AMD EPYC, Intel Xeon).", "HSE06 single point, 4 runs (164 atoms): 589 to 679 s each on 16 vCPUs (AMD EPYC)."]}